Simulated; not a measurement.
{"formula": "Cs3PaPu2S6", "space_group": "C2/m", "property": "a calculation that gave no result", "of": {"calculation": "the phonons' Boltzmann equation", "settings": {"functional": "r2SCAN", "temperature": 300, "grain": 100}}, "method": {"name": "the phonons' Boltzmann equation, for the crystal as relaxed in r²SCAN+rVV10", "program": "dft"}, "notes": ["The remaining notes are on the crystal's structure and ground state.", "Few compounds of Pa have been made, so a missing competing phase is likelier than usual.", "A partly filled 5f shell has several states in r²SCAN, and a calculation can end in one that is up to 0.1 eV per atom above the lowest, with another gap and another ranking of the magnetic orders.", "The ground state's moments on protactinium and plutonium are the spins alone, without the orbital moments that spin–orbit coupling brings. The real moments on protactinium and plutonium, and their order, may be quite different, or they may vanish.", "r²SCAN puts the filled 5f levels of protactinium and plutonium too high and the empty ones too low, which can close a gap, and then makes its magnetic order unreliable.", "r²SCAN+rVV10 can give a metal moments that are too large, or that the real one lacks, and can choose the wrong order."], "caution": "The crystal's structure or ground state is in some doubt; see the notes after the results.", "structure": {"cell": {"a": 7.196, "b": 12.533, "c": 8.368, "beta": 106.79}, "sites": [["Cs", "2a", 0, 0, 0], ["Cs", "4g", 0, 0.3306, 0], ["Pa", "2d", 0, 0.5, 0.5], ["Pu", "4h", 0, 0.1665, 0.5], ["S", "4i", 0.2367, 0, 0.6854], ["S", "8j", 0.2229, 0.3382, 0.6849]], "relaxed_in": "r²SCAN+rVV10", "starting_structure": "a calculated one from the Alexandria database"}, "ground_state": {"method": "r²SCAN+rVV10", "program": "dft", "energy_above_hull_meV_per_atom": 0, "magnetic_order": "ferromagnetic", "kind_of_order_is_decided_in_this_method": false}, "notes_on_the_results": {"notes": ["The conductivity isn't settled, since in 1 of the first 2 pairs of displaced supercells the electrons settled with other magnetic moments than the crystal's at rest. The supercells have other k-points and another smearing than the ground state, which can change a metal's moments too.", "The remaining notes are on the crystal's structure and ground state.", "The magnetic order is undecided, since the lowest states are too close to rank with confidence."]}, "run_times": {"this_calculation": ["Drawing of randomly displaced supercells: 2 s on 4 vCPUs (Intel Xeon).", "r²SCAN+rVV10 single point, with its SCF unconverged, 2 runs (60 atoms, 12 k-points, spin-polarised): 16 to 37 min each on 16 vCPUs.", "r²SCAN+rVV10 single point, 2 runs (60 atoms, 12 k-points, spin-polarised): 93 min to 3.4 h each on 32 vCPUs (Intel Xeon).", "r²SCAN+rVV10 single point, 2 runs (36 atoms, 3×3×3 k-mesh, spin-polarised): 63 to 67 min each on 16 vCPUs (Intel Xeon).", "Together these used 207 vCPU-hours."]}}